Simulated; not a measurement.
{"material": "amorphous SiO₂/largely crystalline HfO₂ with an oxide layer of 75% Ce and 25% Ta", "family": "dipole layers between amorphous silica and largely crystalline hafnia", "design": {"dopant": "Ce", "codopant": "Ta", "share": 25}, "added_cations_1e14_per_cm2": {"Ce": 5.44, "Ta": 1.81}, "method": "Learned potentials made this structure. NEP89 quenched the two films, and PET-MAD relaxed them, and then, with every mass set to 25 u, melted the middle of the stack at 5000 K, held it at 3200 K for 4.5 ps, cooled it to 1400 K in 9 ps and then to 100 K, and relaxed it. r²SCAN at 500 eV (PAW, Γ point, dipole correction) then relaxed it for up to 12 steps, towards 0.12 eV/Å. Atoms tagged 0 stayed where the potentials put them, and those tagged 2 moved as one body. The undoped stacks' and crystalline oxides' values were calculated beforehand in the DFT code, with the same PAW files. A threshold shift is the vacuum step of a blank, which is the same stack with a layer of HfO₂, less this stack's.", "check_against_measurements": "This method missed its check: for six elements, differences between mean shifts were 0.32 V off, where 0.25 was allowed and predicting no change gives 0.44. That supports a large change's direction, and not its size. The other quantities are unchecked. No measured shift was compared for Ce.", "limits": "There is no silicon channel, gate metal or fixed charge, and the layer was put at the interface by hand. The potentials have no explicit long-range electrostatics. PET-MAD's energies favour large dipoles more than r²SCAN's do, so it probably exaggerates differences between layers. The slab's free faces can set its gap. The melt's height is fixed by an assumed volume for each oxide, which the added thickness mostly repeats.", "note": "This is one small glass. Its step scatters from glass to glass by 0.6 to 1.2 V, depending on the layer, so only the mean of many is a prediction. A state's shares are as the DFT code divides it among the atoms, and another division would give other shares.", "zero_of_the_shifts": "The blank only adds HfO₂ to HfO₂, which should shift nothing, yet its vacuum step lies 0.26 ± 0.05 V from that of the stack with no layer, for an unknown cause. So the zero of these shifts is unsure by about that much, and those from the blank were mostly more negative than the measured ones.", "threshold_shift_of_all_cells_V": {"mean": -0.373, "standard_error": 0.055, "cells": 120, "mean_from_the_stack_with_no_layer": -0.098}, "r2SCAN": {"vacuum_step_hafnia_less_silica_eV": -1.496, "slab_gap_eV": 1.559, "highest_filled_state_shares": {"O": 0.92, "Si": 0.0, "Hf": 0.02, "Ce": 0.05, "Ta": 0.0}, "lowest_empty_state_shares": {"O": 0.03, "Si": 0.0, "Hf": 0.0, "Ce": 0.97, "Ta": 0.0}, "threshold_shift_V": 0.207, "largest_force_left_eV_per_angstrom": 0.101, "dopants": {"Ce": {"effective_coordination_number": 4.21, "oxygen_bond_angstrom": 2.177, "share_of_its_oxygens_on_Si": 0.44, "share_of_its_oxygens_on_Hf": 0.63}, "Ta": {"effective_coordination_number": 5.45, "oxygen_bond_angstrom": 1.987, "share_of_its_oxygens_on_Si": 0.15, "share_of_its_oxygens_on_Hf": 1.0}}, "Si_O_Si_bridges": 41, "oxygens_on_one_Si": 14, "O_O_bonds": 0}, "structure_from_the_learned_potentials": {"cell_angstrom": [10.5, 10.5, 30.0], "elements": "O O O Si O Si Si Si Si O O O Si O O Si O O Si O Si O O Si O Si O Si O Si O O O O O Si O O Si O Si O O O O O O Si O O O O O O O Si O Si Si Si Si O Si O O O O O Si O O O O Hf O Hf Hf O O O O O O O O O Hf Hf O O O Hf O Hf O O O O Hf O Hf O O O Hf O Hf Hf O O O O Hf Hf Hf O Hf Hf O Hf O O O Hf Hf Hf O O O Hf O Hf O O O O O O O O Hf O O O O O O O O O O O O O O Ce O Ce O Ce O O O Ce O Ce Ta Ta Ce", "tags": "1010011110010111110000110000100011111101010100100001000111101011010101002212212212222111212111222221221121112122122111121111221212211121211112221111111111111111111111111", "positions_angstrom": [[3.102, 4.923, 10.426], [8.64, 5.703, 7.751], [2.284, 9.842, 9.35], [5.654, 4.928, 6.941], [6.681, 10.021, 9.05], [6.129, 1.011, 9.333], [5.134, 6.283, 17.491], [0.937, 8.056, 11.975], [1.715, 4.824, 9.504], [6.353, 4.644, 8.387], [8.553, 8.902, 7.632], [5.99, 1.554, 12.861], [1.719, 0.686, 8.732], [5.707, 4.249, 11.548], [5.773, 6.355, 10.432], [8.615, 0.87, 10.811], [4.901, 1.034, 10.377], [8.301, 0.038, 12.156], [2.967, 1.622, 6.163], [2.766, 3.223, 5.852], [8.082, 9.222, 9.13], [2.188, 3.916, 8.22], [7.512, 8.028, 10.051], [0.636, 2.577, 11.039], [8.873, 7.211, 5.604], [7.969, 4.474, 8.598], [9.904, 9.843, 5.592], [2.728, 4.519, 6.805], [5.829, 4.818, 17.342], [0.227, 0.651, 6.133], [0.451, 7.987, 6.973], [4.494, 1.259, 5.669], [4.621, 6.906, 16.13], [9.172, 10.219, 9.785], [8.033, 4.669, 10.2], [2.909, 8.385, 9.562], [1.447, 1.658, 9.99], [2.152, 0.402, 14.68], [8.563, 2.838, 6.21], [6.275, 6.936, 18.636], [8.208, 5.837, 6.18], [9.629, 2.053, 11.11], [2.876, 1.287, 7.757], [7.38, 1.685, 10.114], [8.455, 3.114, 7.824], [5.592, 3.574, 6.076], [8.951, 3.861, 13.846], [9.53, 8.482, 6.419], [0.432, 0.506, 7.748], [6.58, 5.996, 6.133], [1.726, 0.815, 5.47], [8.961, 7.5, 14.283], [4.114, 5.325, 7.067], [0.811, 6.047, 8.759], [7.326, 1.817, 5.794], [5.877, 7.95, 10.594], [3.647, 0.327, 12.604], [4.074, 4.378, 11.661], [2.637, 9.91, 13.476], [1.43, 6.865, 7.507], [4.682, 1.393, 11.955], [1.761, 5.754, 6.356], [6.848, 5.353, 11.15], [0.61, 4.103, 10.443], [8.563, 4.352, 5.524], [7.52, 9.604, 14.356], [5.712, 1.647, 7.908], [1.982, 7.736, 10.731], [5.797, 2.002, 6.337], [4.492, 8.482, 9.916], [2.737, 7.598, 8.138], [9.898, 2.016, 5.829], [8.125, 3.025, 22.716], [9.599, 10.024, 24.101], [8.106, 10.38, 17.678], [9.601, 3.024, 24.101], [1.762, 8.274, 22.998], [1.13, 8.22, 20.777], [0.395, 4.772, 24.468], [2.875, 6.524, 22.713], [9.462, 0.561, 15.402], [5.596, 6.526, 22.519], [8.454, 1.275, 24.529], [3.203, 4.774, 24.527], [8.123, 6.527, 22.717], [4.045, 6.44, 18.734], [7.759, 8.561, 18.939], [8.019, 8.471, 12.689], [0.394, 8.275, 24.471], [1.318, 1.315, 20.854], [5.595, 10.024, 22.52], [8.868, 8.94, 15.774], [6.744, 4.846, 20.697], [0.163, 6.436, 20.367], [0.348, 3.023, 22.513], [5.643, 1.274, 24.476], [2.877, 3.024, 22.712], [8.454, 8.276, 24.53], [4.349, 3.023, 24.103], [1.512, 3.153, 18.862], [7.012, 1.275, 23.005], [3.202, 1.275, 24.526], [2.751, 4.836, 17.073], [6.223, 10.039, 19.282], [7.014, 4.775, 23.003], [6.655, 2.575, 18.64], [2.854, 1.455, 18.901], [0.65, 10.036, 20.113], [0.346, 10.023, 22.514], [9.121, 9.931, 19.926], [0.346, 6.525, 22.514], [8.455, 4.777, 24.528], [2.814, 4.877, 19.19], [7.01, 8.276, 23.006], [1.764, 4.772, 22.998], [1.246, 4.963, 14.756], [0.224, 3.095, 20.423], [0.769, 0.383, 16.199], [1.118, 2.678, 12.565], [4.346, 10.024, 24.104], [6.668, 2.028, 15.834], [1.034, 0.424, 18.238], [1.546, 4.771, 20.91], [5.162, 2.812, 16.873], [1.763, 1.275, 22.997], [9.599, 6.525, 24.1], [8.986, 7.066, 19.562], [5.643, 4.774, 24.473], [1.346, 9.526, 12.558], [4.346, 6.523, 24.103], [5.598, 3.023, 22.519], [4.713, 9.958, 20.568], [6.745, 7.994, 20.865], [3.277, 8.53, 14.023], [3.201, 8.274, 24.525], [9.104, 4.625, 17.17], [0.394, 1.275, 24.468], [1.086, 5.957, 18.689], [3.937, 1.27, 17.304], [4.227, 1.459, 20.566], [5.482, 3.079, 20.398], [2.874, 10.024, 22.713], [8.123, 10.025, 22.716], [5.642, 8.274, 24.478], [6.083, 8.496, 12.08], [3.632, 5.12, 13.036], [0.326, 8.948, 16.131], [6.933, 1.473, 20.907], [1.134, 2.46, 15.989], [4.282, 4.942, 20.742], [9.313, 2.106, 19.386], [1.225, 6.872, 13.064], [4.118, 8.02, 20.859], [9.842, 7.983, 11.725], [4.157, 3.241, 15.205], [7.697, 1.388, 14.199], [2.927, 10.044, 19.64], [3.003, 6.529, 14.583], [7.675, 6.154, 12.293], [2.462, 2.835, 14.195], [9.502, 4.668, 20.324], [8.12, 7.786, 17.152], [4.125, 3.282, 18.84], [7.942, 5.05, 18.716], [3.756, 2.778, 11.952], [9.727, 5.527, 13.359], [5.282, 6.653, 20.476], [7.792, 1.038, 19.142], [0.744, 4.446, 16.825]]}, "structure_after_r2SCAN": {"cell_angstrom": [10.5, 10.5, 30.0], "elements": "O O O Si O Si Si Si Si O O O Si O O Si O O Si O Si O O Si O Si O Si O Si O O O O O Si O O Si O Si O O O O O O Si O O O O O O O Si O Si Si Si Si O Si O O O O O Si O O O O Hf O Hf Hf O O O O O O O O O Hf Hf O O O Hf O Hf O O O O Hf O Hf O O O Hf O Hf Hf O O O O Hf Hf Hf O Hf Hf O Hf O O O Hf Hf Hf O O O Hf O Hf O O O O O O O O Hf O O O O O O O O O O O O O O Ce O Ce O Ce O O O Ce O Ce Ta Ta Ce", "tags": "1010011110010111110000110000100011111101010100100001000111101011010101002212212212222111212111222221221121112122122111121111221212211121211112221111111111111111111111111", "positions_angstrom": [[2.969, 4.829, 10.499], [8.64, 5.703, 7.751], [2.265, 9.84, 9.369], [5.654, 4.928, 6.941], [6.681, 10.021, 9.05], [6.116, 1.003, 9.332], [4.92, 5.732, 17.428], [0.894, 7.927, 11.888], [1.65, 4.793, 9.485], [6.353, 4.644, 8.387], [8.553, 8.902, 7.632], [5.922, 1.39, 12.832], [1.719, 0.686, 8.732], [5.599, 4.226, 11.517], [5.747, 6.334, 10.353], [8.569, 0.807, 10.859], [4.858, 0.996, 10.338], [8.251, -0.086, 12.168], [2.967, 1.622, 6.163], [2.766, 3.223, 5.852], [8.082, 9.222, 9.13], [2.188, 3.916, 8.22], [7.506, 8.02, 10.048], [0.551, 2.586, 10.984], [8.873, 7.211, 5.604], [7.969, 4.474, 8.598], [9.904, 9.843, 5.592], [2.728, 4.519, 6.805], [5.586, 4.258, 17.269], [0.227, 0.651, 6.133], [0.451, 7.987, 6.973], [4.494, 1.259, 5.669], [4.416, 6.461, 16.117], [9.164, 10.212, 9.799], [7.99, 4.625, 10.21], [2.904, 8.385, 9.546], [1.41, 1.651, 9.993], [2.043, 0.24, 14.577], [8.563, 2.838, 6.21], [6.082, 6.361, 18.539], [8.208, 5.837, 6.18], [9.597, 1.969, 11.209], [2.876, 1.287, 7.757], [7.354, 1.655, 10.159], [8.455, 3.114, 7.824], [5.592, 3.574, 6.076], [8.912, 3.724, 13.951], [9.53, 8.482, 6.419], [0.432, 0.506, 7.748], [6.58, 5.996, 6.133], [1.726, 0.815, 5.47], [8.952, 7.264, 14.184], [4.114, 5.325, 7.067], [0.811, 6.047, 8.759], [7.326, 1.817, 5.794], [5.854, 7.926, 10.545], [3.574, 0.186, 12.516], [3.969, 4.261, 11.693], [2.58, 9.764, 13.396], [1.43, 6.865, 7.507], [4.618, 1.276, 11.924], [1.761, 5.754, 6.356], [6.759, 5.304, 11.108], [0.441, 4.057, 10.28], [8.563, 4.352, 5.524], [7.453, 9.323, 14.329], [5.712, 1.647, 7.908], [1.993, 7.673, 10.688], [5.797, 2.002, 6.337], [4.487, 8.489, 9.874], [2.737, 7.598, 8.138], [9.898, 2.016, 5.829], [7.863, 2.413, 22.643], [9.337, 9.412, 24.028], [7.89, 9.862, 17.561], [9.338, 2.412, 24.028], [1.499, 7.662, 22.924], [0.89, 7.623, 20.703], [0.133, 4.16, 24.395], [2.612, 5.912, 22.64], [9.348, 0.246, 15.456], [5.334, 5.914, 22.446], [8.192, 0.663, 24.456], [2.94, 4.162, 24.454], [7.861, 5.915, 22.644], [3.838, 5.845, 18.68], [7.574, 7.976, 18.829], [7.992, 8.268, 12.61], [0.132, 7.663, 24.398], [1.085, 0.716, 20.782], [5.332, 9.412, 22.447], [8.785, 8.613, 15.746], [6.508, 4.224, 20.63], [-0.072, 5.849, 20.301], [0.086, 2.411, 22.44], [5.381, 0.662, 24.403], [2.615, 2.412, 22.639], [8.192, 7.664, 24.456], [4.086, 2.411, 24.03], [1.273, 2.587, 18.808], [6.75, 0.663, 22.932], [2.939, 0.663, 24.453], [2.607, 4.154, 17.044], [6.01, 9.444, 19.173], [6.751, 4.163, 22.93], [6.398, 2.01, 18.585], [2.609, 0.878, 18.861], [0.441, 9.441, 20.024], [0.083, 9.411, 22.441], [8.918, 9.319, 19.795], [0.084, 5.913, 22.441], [8.193, 4.165, 24.455], [2.603, 4.267, 19.145], [6.748, 7.664, 22.933], [1.502, 4.16, 22.924], [1.116, 4.858, 14.781], [-0.02, 2.493, 20.348], [0.689, 0.07, 16.131], [1.069, 2.896, 12.469], [4.083, 9.412, 24.031], [6.398, 1.48, 15.882], [0.808, -0.07, 18.179], [1.302, 4.179, 20.84], [4.854, 2.295, 16.811], [1.5, 0.663, 22.924], [9.337, 5.913, 24.027], [8.754, 6.442, 19.464], [5.381, 4.162, 24.4], [1.277, 9.384, 12.505], [4.084, 5.911, 24.03], [5.336, 2.411, 22.446], [4.5, 9.347, 20.475], [6.501, 7.406, 20.787], [3.234, 8.403, 13.968], [2.939, 7.662, 24.452], [8.891, 3.919, 17.196], [0.132, 0.663, 24.395], [0.917, 5.426, 18.629], [3.497, 0.797, 17.129], [4.0, 0.832, 20.512], [5.244, 2.462, 20.35], [2.611, 9.412, 22.64], [7.861, 9.413, 22.643], [5.38, 7.662, 24.405], [6.042, 8.437, 12.041], [3.536, 4.954, 13.094], [0.277, 8.634, 15.979], [6.68, 0.847, 20.831], [0.889, 2.162, 15.834], [4.05, 4.346, 20.691], [9.039, 1.537, 19.35], [1.176, 6.712, 12.95], [3.877, 7.42, 20.793], [9.809, 7.864, 11.616], [4.111, 2.802, 15.055], [7.56, 1.057, 14.24], [2.71, 9.436, 19.539], [2.8, 6.41, 14.53], [7.581, 6.081, 12.27], [2.323, 2.645, 14.175], [9.284, 4.084, 20.252], [8.064, 7.317, 17.044], [3.896, 2.664, 18.815], [7.702, 4.402, 18.683], [3.698, 2.656, 11.967], [9.687, 5.3, 13.258], [5.048, 6.069, 20.406], [7.532, 0.464, 19.04], [0.528, 4.068, 16.77]]}, "run_times": ["melt and quench of 2 cells with the learned potential PET-MAD, 64 runs (169 atoms): 2,068 to 5,326 s each on 4 vCPUs (AMD EPYC, Intel Xeon).", "r²SCAN relaxation, 127 runs (169 atoms): 461 to 5,617 s each on 16 vCPUs (AMD EPYC, Intel Xeon).", "HSE06 single point, 4 runs (169 atoms): 771 to 1,297 s each on 16 vCPUs (AMD EPYC, Intel Xeon)."]}